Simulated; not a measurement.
{"formula": "SrRuO4", "space_group": "I4_1/amd", "property": "lattice thermal conductivity", "of": {"temperature_K": 300}, "method": {"name": "the phonons' Boltzmann equation with three-phonon, four-phonon and isotope scattering but none by spins, and wave-like tunnelling between branches, on forces from r²SCAN", "program": "The DFT code, phono3py 4.13 and FourPhonon 1.3, with our own scripts for the force constants", "known_error": "In our test of r²SCAN near 300 K on 7 crystals with such strongly damped phonons, it was typically a factor of 1.4 from the measured value, and mostly too low. None of those was a metal or a magnet, or held hydrogen."}, "notes": ["The crystal is taken as perfectly ordered, and any mixing of its elements on one kind of site, as in a solid solution, would usually lower the conductivity, and greatly if their masses differ widely.", "The conductivity is a mean over directions, for the perfect lattice as it is at 0 K, whether or not that survives to this temperature.", "The force constants were fitted to the forces in 76 randomly displaced supercells, with Born charges found by perturbation theory with PBEsol+U, on the crystal as relaxed in that, with a U of 3.5 eV on Ru.", "The forces are those of the antiferromagnetic state that was calculated, at 0 K. Heat that the spins carry is left out, and so is their scattering of phonons. That scattering would lower the lattice's part, above all where the spins are disordered. In our test at 300 K, MnF₂, MnO and MnTe, and NiO and Fe₂O₃ with a U, came out at 0.7 to 1.4 times their measured conductivities, but Cr₂O₃ at 3.4 times.", "The strongest bonds set the cubic forces' share, which says little of a loosely held atom.", "The carriers' medians are weighted by the heat that each mode carries, and that of the free path needn't be the product of the other two. These medians follow whichever modes still carry the heat, so more scattering can raise them.", "Branches are counted from the lowest at each wavevector.", "The phonons' mesh has 686 wavevectors, and a listed mode's share of the heat is that of all its equivalent wavevectors together. The modes nearest Γ also stand for the longer waves that the mesh misses, so their shares, and those of the lowest frequencies, depend on the mesh. The four-phonon rates are sampled at random, so the lifetime and share of a mode that is scattered mostly that way can be far off.", "Tunnelling between branches is in the conductivity, and is left out of the shares of the heat and of the medians.", "The grains' walls are taken to scatter every phonon. The values by axis within one grain have the bulk crystal's tunnelling.", "The heat capacity and the diffusivity too are the vibrations' alone.", "Wavevectors q are in the reciprocal axes of the conventional cell.", "The remaining notes are on the crystal's structure and ground state.", "r²SCAN can choose the wrong magnetic order, or give one to a crystal that really has none."], "caution": "Some of these results are doubtful; see the notes after them.", "structure": {"origin_choice": 2, "cell": {"a": 7.677, "c": 6.76}, "sites": [["Sr", "4a", 0, 0.75, 0.125], ["Ru", "4b", 0, 0.25, 0.375], ["O", "16h", 0, 0.0707, 0.2106]], "relaxed_in": "r²SCAN", "starting_structure": "a calculated one from the Alexandria database"}, "values": {"conductivity_W_per_m_K": 2.9, "conductivity_by_axis_W_per_m_K": {"a": 2.5, "b": 2.5, "c": 3.8}, "isotopically_pure_conductivity_W_per_m_K": 2.9, "conductivity_in_100_nm_grains_W_per_m_K": 2.4, "conductivity_by_axis_within_one_100_nm_grain_W_per_m_K": {"a": 2.0, "b": 2.0, "c": 3.1}, "frequency_below_which_heat_is_carried_in_100_nm_grains_cm-1": {"50%": 54, "90%": 128}, "percent_of_heat_by_the_lowest_three_branches_in_100_nm_grains": 68, "lattice_thermal_diffusivity_mm2_per_s": 1.5, "isochoric_heat_capacity_MJ_per_m3_K": 1.99, "heat_carriers": {"median_free_path_nm": 14, "median_speed_km_per_s": 2.7, "median_lifetime_ps": 5.3, "percent_of_heat_capacity_that_carries_half_the_heat": 1.9}, "frequency_below_which_heat_is_carried_cm-1": {"50%": 48, "90%": 122}, "percent_of_heat_by_frequency_cm-1": {"0 to 20": 11, "20 to 40": 24, "40 to 60": 29, "60 to 80": 12, "80 to 100": 9, "100 to 120": 5, "120 to 140": 4, "140 to 160": 1, "160 to 180": 1, "over 180": 5}, "percent_of_heat_by_branch": {"1": 31, "2": 29, "3": 13, "4": 3, "5": 2, "6": 5, "7 to 36": 15}, "modes_that_carry_the_most_heat": [{"branch": 3, "at": "q = (1/7, 0, 1/7)", "equivalent_wavevectors": 8, "frequency_cm-1": 48, "speed_km_per_s": 5.2, "lifetime_ps": 7.7, "percent_of_heat": 3.2}, {"branch": 2, "at": "q = (1/7, 0, 0)", "equivalent_wavevectors": 4, "frequency_cm-1": 13, "speed_km_per_s": 2.1, "lifetime_ps": 81, "percent_of_heat": 2.8}, {"branch": 3, "at": "q = (1/7, 0, 0)", "equivalent_wavevectors": 4, "frequency_cm-1": 31, "speed_km_per_s": 4.8, "lifetime_ps": 15, "percent_of_heat": 2.8}, {"branch": 2, "at": "q = (1/7, 0, 1/7)", "equivalent_wavevectors": 8, "frequency_cm-1": 30, "speed_km_per_s": 3.3, "lifetime_ps": 14, "percent_of_heat": 2.2}, {"branch": 1, "at": "q = (2/7, 1/7, 1/7)", "equivalent_wavevectors": 16, "frequency_cm-1": 33, "speed_km_per_s": 3.3, "lifetime_ps": 9.2, "percent_of_heat": 2.1}, {"branch": 1, "at": "q = (1/7, 0, 1/7)", "equivalent_wavevectors": 8, "frequency_cm-1": 17, "speed_km_per_s": 2.0, "lifetime_ps": 32, "percent_of_heat": 2.1}, {"branch": 2, "at": "q = (2/7, 1/7, 0)", "equivalent_wavevectors": 8, "frequency_cm-1": 30, "speed_km_per_s": 3.8, "lifetime_ps": 12, "percent_of_heat": 1.9}, {"branch": 3, "at": "q = (0, 0, 1/7)", "equivalent_wavevectors": 2, "frequency_cm-1": 43, "speed_km_per_s": 5.9, "lifetime_ps": 12, "percent_of_heat": 1.9}], "heat_capacity_weighted_anharmonic_linewidth_percent_of_frequency": 5.2, "that_linewidth_without_four_phonon_scattering_percent": 3.1, "cubic_forces_at_classical_thermal_displacements_percent_of_harmonic": 18, "four_phonon_percent_of_heat_carrying_phonons_scattering": 21, "tunnelling_percent_of_conductivity": 11}, "ground_state": {"method": "r²SCAN", "program": "dft", "energy_above_hull_meV_per_atom": 28, "magnetic_order": "antiferromagnetic"}, "notes_on_the_results": {"notes": ["The conductivity would be 38% higher without four-phonon scattering, and unchanged in the relaxation-time approximation.", "Our own correction for the longest sound waves, which phono3py's mesh samples poorly, gives 9% of the conductivity.", "Tunnelling isn't calculated again for the mean values without four-phonon scattering, with one isotope of each element and in grains, but is held at 0.31 W/(m K).", "By the fitted force constants, the lowest optical mode at Γ is 45 cm⁻¹, moving the atoms mostly perpendicular to c, with 100% of its kinetic energy on O; and the lowest mode of the waves that double the cell, at the zone-boundary point q = (0, 0, 1), is 28 cm⁻¹, moving the atoms mostly perpendicular to c, with 41% of its kinetic energy on Ru, 37% on Sr and 22% on O. Under 40 cm⁻¹ the fit can be off by tens of cm⁻¹, and can hide a weak instability.", "At 300 K its phonons are strongly damped. Heat then also shifts their frequencies, which is left out, and can change the value by a third or more.", "A separate calculation of its harmonic spectrum, by frozen waves, found no imaginary mode at its own wavevectors.", "The remaining notes are on the crystal's structure and ground state.", "The crystal lies 28 meV per atom above another structure of this formula, one from our own calculations in space group I4_1/a.", "Without a U, the gap in r²SCAN of a compound with moments on an open d shell can be several times too narrow.", "The ground state leaves out spin–orbit coupling, which is strong on Ru, and can change or remove the moments, and with them the order and any gap."]}, "run_times": {"this_property": ["Drawing of randomly displaced supercells: 1 s on 4 vCPUs (AMD EPYC).", "r²SCAN single point, 80 runs (spin-polarised): from 12 s (36 atoms, 9 k-points) to 64 s (60 atoms, 2×2×2 k-mesh) on 16 vCPUs, summing to 35 min.", "PBEsol+U single point, 5 runs (12 atoms, spin-polarised): from 7 s (3×3×3 k-mesh, light settings) to 21 s (192 k-points) on 4 vCPUs (AMD EPYC), summing to 60 s.", "PBEsol+U search for the lowest filling of the orbitals, 2 runs (12 atoms, 3×3×3 k-mesh, spin-polarised, light settings): 6 to 8 s each on 4 vCPUs (AMD EPYC).", "PBEsol+U relaxation (12 atoms, 45 k-points, spin-polarised, 6 steps): 21 s on 4 vCPUs (AMD EPYC).", "PBEsol+U single point with band energies, 2 runs (12 atoms, 192 k-points, spin-polarised): 24 s (bands at 10 k-points) and 31 s (bands at 36 k-points) on 4 vCPUs (AMD EPYC).", "PBEsol+U DFPT permittivity and Born charges with their ground state (12 atoms, 5×5×5 k-mesh, 6×6×6 k-mesh for the field's response in a reduced basis, 800-point k-mesh for the sum of the electric susceptibility, spin-polarised): 2.4 min on 16 vCPUs (AMD EPYC).", "phono3py and FourPhonon, phonon Boltzmann transport with three-phonon scattering and randomly sampled four-phonon processes, after a fit of force constants to given forces (12 atoms, 686 three-phonon q-points): 2.5 min on 16 vCPUs (Intel Xeon).", "Together these used 11 vCPU-hours."]}}